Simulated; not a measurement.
{"material": "amorphous Co₆₉B₁₆Fe₁₅", "nominal_atomic_percent": {"B": 16.0, "Co": 69.0, "Fe": 15.0}, "how_its_cells_were_made": "The learned potential PET-OMat-S 1.0 cooled 4 melts of about 100 atoms (starting temperature 2700 to 3000 K) at 75 to 82 K/ps, with its pressure corrected to DFT's, to 45% of their starting temperature, and then to 300 K in a few ps. VASP, in r²SCAN at one k-point, with collinear spin from a ferromagnetic start, then relaxed each glass's atoms and volume at 0 K. So fast a quench leaves more disorder than a real glass has, and the composition may really crystallise or unmix.", "cell": "Number 4 of 4. One cell's values scatter about the glass's.", "atoms_in_the_cell": {"B": 16, "Co": 70, "Fe": 15}, "structure": {"method": "A learned potential's quench, relaxed in r²SCAN by VASP.", "cubic_cell_side_angstrom": 10.099, "positions_angstrom": {"B": [[0.84, 10.08, 0.32], [6.61, 3.27, 10.08], [9.44, 2.41, 2.93], [7.09, 8.17, 4.73], [3.03, 4.74, 2.22], [6.57, 4.73, 6.79], [7.91, 3.13, 6.5], [4.53, 3.94, 2.12], [6.15, 0.15, 8.14], [6.64, 1.67, 2.94], [5.41, 0.4, 2.31], [9.3, 5.99, 6.34], [0.77, 2.18, 7.85], [1.15, 4.66, 2.15], [6.95, 0.68, 1.39], [10.01, 1.25, 4.35]], "Co": [[5.94, 8.44, 2.49], [9.72, 8.89, 1.53], [6.84, 1.31, 9.58], [6.07, 5.63, 8.7], [3.81, 4.08, 4.24], [2.76, 2.75, 1.91], [6.37, 8.2, 8.58], [1.31, 2.16, 5.87], [2.82, 5.67, 8.12], [8.55, 9.76, 5.19], [9.35, 1.43, 6.52], [4.61, 3.72, 9.51], [8.55, 0.59, 2.79], [3.35, 6.31, 5.54], [4.03, 9.52, 3.48], [5.11, 7.84, 4.71], [0.41, 0.19, 8.36], [3.77, 1.52, 9.63], [2.18, 6.45, 1.75], [4.81, 7.1, 7.03], [7.63, 9.01, 0.52], [8.84, 7.14, 4.79], [5.89, 3.04, 5.61], [8.15, 8.44, 3.04], [4.19, 7.51, 9.16], [6.62, 3.27, 8.12], [7.85, 4.76, 5.18], [6.25, 3.79, 3.34], [5.36, 2.26, 1.3], [1.95, 8.25, 7.63], [1.99, 4.52, 6.1], [3.04, 8.9, 5.67], [8.33, 4.94, 7.73], [6.31, 4.82, 1.24], [0.9, 9.83, 6.03], [9.88, 3.79, 6.48], [2.63, 3.17, 8.08], [6.43, 0.08, 4.18], [0.14, 5.73, 0.48], [3.91, 8.07, 1.38], [2.65, 7.71, 3.69], [7.04, 1.23, 6.61], [1.8, 8.86, 1.83], [7.81, 2.64, 1.59], [4.11, 5.69, 0.47], [2.54, 0.83, 7.51], [3.35, 0.55, 1.59], [0.46, 4.08, 8.81], [2.03, 5.46, 3.85], [8.2, 9.79, 8.3], [0.1, 3.25, 1.14], [1.42, 1.86, 9.84], [2.21, 4.34, 0.2], [8.27, 6.69, 1.36], [6.43, 9.07, 6.41], [9.13, 0.86, 0.37], [9.43, 8.23, 6.98], [2.26, 0.87, 4.1], [3.51, 2.49, 5.84], [8.28, 4.48, 10.02], [6.97, 6.31, 3.34], [1.06, 3.1, 3.66], [6.06, 7.09, 0.63], [8.0, 2.27, 4.46], [4.9, 1.78, 7.66], [10.07, 5.09, 4.56], [4.58, 6.1, 2.85], [1.97, 7.06, 9.76], [4.62, 0.51, 5.63], [0.41, 6.22, 7.95]], "Fe": [[4.3, 9.42, 7.72], [2.62, 9.45, 9.61], [0.87, 1.07, 2.15], [4.51, 1.91, 3.58], [8.73, 4.62, 2.65], [7.19, 6.82, 6.59], [0.03, 8.28, 9.44], [1.07, 7.1, 5.63], [5.56, 5.49, 5.06], [4.48, 4.39, 7.07], [5.26, 9.71, 0.18], [0.14, 6.83, 2.86], [0.41, 9.13, 3.9], [8.2, 6.89, 9.1], [8.85, 2.41, 8.65]]}}, "density": {"method": "The volume that VASP's r²SCAN gave after the learned potential's quench.", "known_error": "Against 31 measured amorphous metals it was 3% high on average, and its root-mean-square error in a change was 9%.", "g_per_cm3": 8.28}}